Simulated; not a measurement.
{"what_changes": "both electrodes", "about": "These values are gathered from the members' own records, and the series may have further members that aren't given here. A pair of members is compared in the methods that have both. The methods disagree on it if two put it in opposite orders, each by more than any stated margin, and it's otherwise too close to tell if one is within that margin. Signs are counted likewise. A percentage is null where the mean size is within the margin. Agreement between methods doesn't show that they're right.", "quantities": [{"quantity": "the electron barrier at the top electrode, with the polarisation pointing towards it, with HSE06's band edges, in eV", "methods_and_checks": ["Each is a shorted, periodic stack at 0 K, relaxed in r²SCAN+rVV10 in VASP from one domain, with interfaces that the learned potential PET-MAD proposed. The other methods are single points on that structure. The electrodes are strained onto the film, by amounts and in cells that can differ between members. An alloy is one ordered arrangement. A stack with an electrode of pure Fe, Co or Ni has collinear spin, and any other has no spin, even if it's magnetic. A barrier is the distance from the Fermi level to the film's band edge, extrapolated to its outermost cations along the straight line of the electrostatic potential at its middle's atoms, whose slope is the field. In a polar (001) fluorite that line is fitted with a tail from each face, which falls to 31% a plane, so its field is the one that the middle would have without the faces' distortions. The values with HSE06's edges are r²SCAN+rVV10's, moved by HSE06's shift of the edge in the film's bulk, so for one bulk their changes are r²SCAN+rVV10's own. These ideal interfaces miss our marks against measured ones, which are rough, oxidised and full of defects. Our 52 barriers with HSE06's edges are a mean of 0.6 eV (28%) off, counting three that we couldn't calculate as wholly wrong, and their changes between electrodes 0.47 eV (94%), with 71% of signs right. In GaN the Fermi level always came out too near the valence band, by up to 1.2 eV. In our own tests, HSE06 in the whole stack differed from its edges alone by a mean of 0.15 eV, and by up to 0.7 (25%). An electrode twice as thick moved two stacks' barriers by up to 0.07 eV (3%), and Quantum ESPRESSO matched VASP's PBEsol barriers to a mean of 0.01 eV (under 1%). Faces of nearly the same energy can have very different barriers, and the search can miss a lower one. Between HfO₂, Hf₀.₅Zr₀.₅O₂ and ZrO₂ on one electrode, beyond the usual shift between those films, 30% of the barriers differed by over 0.25 eV (14% of their mean), and the worst by 2.5 eV, which can reverse the change on switching. So such a difference may come from the face that was found, and not from the film or electrode."], "members": [{"member": "Pt(111)", "note": "Its cell has 45 Å², with an electrode strained by up to 3%. The film is reconstructed at both faces, which can move a barrier by several tenths of an eV. It has doubts on a distorted electrode, the k-mesh and spin.", "HSE06's edges on r²SCAN+rVV10's line-up": 2.24}, {"member": "Ru(0001)", "note": "Its cell has 45 Å², with an electrode strained by up to 3%. The film is reconstructed at both faces, which can move a barrier by several tenths of an eV. It has doubts on spin.", "HSE06's edges on r²SCAN+rVV10's line-up": 1.79}]}, {"quantity": "the electron barrier at the top electrode, with the polarisation pointing towards it, in eV", "methods_and_checks": ["Each is a shorted, periodic stack at 0 K, relaxed in r²SCAN+rVV10 in VASP from one domain, with interfaces that the learned potential PET-MAD proposed. The other methods are single points on that structure. The electrodes are strained onto the film, by amounts and in cells that can differ between members. An alloy is one ordered arrangement. A stack with an electrode of pure Fe, Co or Ni has collinear spin, and any other has no spin, even if it's magnetic. A barrier is the distance from the Fermi level to the film's band edge, extrapolated to its outermost cations along the straight line of the electrostatic potential at its middle's atoms, whose slope is the field. In a polar (001) fluorite that line is fitted with a tail from each face, which falls to 31% a plane, so its field is the one that the middle would have without the faces' distortions. These ideal interfaces miss our marks against measured ones, which are rough, oxidised and full of defects. Our 52 barriers with HSE06's edges are a mean of 0.6 eV (28%) off, counting three that we couldn't calculate as wholly wrong, and their changes between electrodes 0.47 eV (94%), with 71% of signs right. In GaN the Fermi level always came out too near the valence band, by up to 1.2 eV. In our own tests, HSE06 in the whole stack differed from its edges alone by a mean of 0.15 eV, and by up to 0.7 (25%). An electrode twice as thick moved two stacks' barriers by up to 0.07 eV (3%), and Quantum ESPRESSO matched VASP's PBEsol barriers to a mean of 0.01 eV (under 1%). Faces of nearly the same energy can have very different barriers, and the search can miss a lower one. Between HfO₂, Hf₀.₅Zr₀.₅O₂ and ZrO₂ on one electrode, beyond the usual shift between those films, 30% of the barriers differed by over 0.25 eV (14% of their mean), and the worst by 2.5 eV, which can reverse the change on switching. So such a difference may come from the face that was found, and not from the film or electrode."], "members": [{"member": "Pt(111)", "note": "Its cell has 45 Å², with an electrode strained by up to 3%. The film is reconstructed at both faces, which can move a barrier by several tenths of an eV. It has doubts on a distorted electrode, the k-mesh and spin.", "r²SCAN+rVV10": 1.82, "PBEsol": 1.63, "LDA": 1.58, "RPBE": 1.68, "TASK": 2.23}, {"member": "Ru(0001)", "note": "Its cell has 45 Å², with an electrode strained by up to 3%. The film is reconstructed at both faces, which can move a barrier by several tenths of an eV. It has doubts on spin.", "r²SCAN+rVV10": 1.37, "PBEsol": 1.2, "LDA": 1.17, "RPBE": 1.25, "TASK": 1.73}], "agreement": {"margin": 0.05, "all methods": {"on_each_member's_sign": {"agree": 2, "disagree": 0}, "on_each_pair's_order": {"agree": 1, "disagree": 0}}, "PBEsol against r²SCAN+rVV10": {"on_each_member's_sign": {"agree": 2, "disagree": 0}, "on_each_pair's_order": {"agree": 1, "disagree": 0}, "mean_difference": -0.18, "mean_absolute_difference_as_percent_of_the_mean_size": 11.3, "mean_absolute_difference_in_changes_between_members_as_percent_of_their_mean_size": 4.4}, "LDA against r²SCAN+rVV10": {"on_each_member's_sign": {"agree": 2, "disagree": 0}, "on_each_pair's_order": {"agree": 1, "disagree": 0}, "mean_difference": -0.22, "mean_absolute_difference_as_percent_of_the_mean_size": 13.8, "mean_absolute_difference_in_changes_between_members_as_percent_of_their_mean_size": 8.9}, "RPBE against r²SCAN+rVV10": {"on_each_member's_sign": {"agree": 2, "disagree": 0}, "on_each_pair's_order": {"agree": 1, "disagree": 0}, "mean_difference": -0.13, "mean_absolute_difference_as_percent_of_the_mean_size": 8.2, "mean_absolute_difference_in_changes_between_members_as_percent_of_their_mean_size": 4.4}, "TASK against r²SCAN+rVV10": {"on_each_member's_sign": {"agree": 2, "disagree": 0}, "on_each_pair's_order": {"agree": 1, "disagree": 0}, "mean_difference": 0.385, "mean_absolute_difference_as_percent_of_the_mean_size": 24.1, "mean_absolute_difference_in_changes_between_members_as_percent_of_their_mean_size": 11.1}}}, {"quantity": "the electron barrier at the top electrode, with the polarisation pointing away from it, with HSE06's band edges, in eV", "methods_and_checks": ["Each is a shorted, periodic stack at 0 K, relaxed in r²SCAN+rVV10 in VASP from one domain, with interfaces that the learned potential PET-MAD proposed. The other methods are single points on that structure. The electrodes are strained onto the film, by amounts and in cells that can differ between members. An alloy is one ordered arrangement. A stack with an electrode of pure Fe, Co or Ni has collinear spin, and any other has no spin, even if it's magnetic. A barrier is the distance from the Fermi level to the film's band edge, extrapolated to its outermost cations along the straight line of the electrostatic potential at its middle's atoms, whose slope is the field. In a polar (001) fluorite that line is fitted with a tail from each face, which falls to 31% a plane, so its field is the one that the middle would have without the faces' distortions. The values with HSE06's edges are r²SCAN+rVV10's, moved by HSE06's shift of the edge in the film's bulk, so for one bulk their changes are r²SCAN+rVV10's own. These ideal interfaces miss our marks against measured ones, which are rough, oxidised and full of defects. Our 52 barriers with HSE06's edges are a mean of 0.6 eV (28%) off, counting three that we couldn't calculate as wholly wrong, and their changes between electrodes 0.47 eV (94%), with 71% of signs right. In GaN the Fermi level always came out too near the valence band, by up to 1.2 eV. In our own tests, HSE06 in the whole stack differed from its edges alone by a mean of 0.15 eV, and by up to 0.7 (25%). An electrode twice as thick moved two stacks' barriers by up to 0.07 eV (3%), and Quantum ESPRESSO matched VASP's PBEsol barriers to a mean of 0.01 eV (under 1%). Faces of nearly the same energy can have very different barriers, and the search can miss a lower one. Between HfO₂, Hf₀.₅Zr₀.₅O₂ and ZrO₂ on one electrode, beyond the usual shift between those films, 30% of the barriers differed by over 0.25 eV (14% of their mean), and the worst by 2.5 eV, which can reverse the change on switching. So such a difference may come from the face that was found, and not from the film or electrode."], "members": [{"member": "Pt(111)", "note": "Its cell has 45 Å², with an electrode strained by up to 3%. The film is reconstructed at both faces, which can move a barrier by several tenths of an eV. It has doubts on a distorted electrode, the k-mesh and spin.", "HSE06's edges on r²SCAN+rVV10's line-up": 2.63}, {"member": "Ru(0001)", "note": "Its cell has 45 Å², with an electrode strained by up to 3%. The film is reconstructed at both faces, which can move a barrier by several tenths of an eV. It has doubts on spin.", "HSE06's edges on r²SCAN+rVV10's line-up": 2.18}]}, {"quantity": "the electron barrier at the top electrode, with the polarisation pointing away from it, in eV", "methods_and_checks": ["Each is a shorted, periodic stack at 0 K, relaxed in r²SCAN+rVV10 in VASP from one domain, with interfaces that the learned potential PET-MAD proposed. The other methods are single points on that structure. The electrodes are strained onto the film, by amounts and in cells that can differ between members. An alloy is one ordered arrangement. A stack with an electrode of pure Fe, Co or Ni has collinear spin, and any other has no spin, even if it's magnetic. A barrier is the distance from the Fermi level to the film's band edge, extrapolated to its outermost cations along the straight line of the electrostatic potential at its middle's atoms, whose slope is the field. In a polar (001) fluorite that line is fitted with a tail from each face, which falls to 31% a plane, so its field is the one that the middle would have without the faces' distortions. These ideal interfaces miss our marks against measured ones, which are rough, oxidised and full of defects. Our 52 barriers with HSE06's edges are a mean of 0.6 eV (28%) off, counting three that we couldn't calculate as wholly wrong, and their changes between electrodes 0.47 eV (94%), with 71% of signs right. In GaN the Fermi level always came out too near the valence band, by up to 1.2 eV. In our own tests, HSE06 in the whole stack differed from its edges alone by a mean of 0.15 eV, and by up to 0.7 (25%). An electrode twice as thick moved two stacks' barriers by up to 0.07 eV (3%), and Quantum ESPRESSO matched VASP's PBEsol barriers to a mean of 0.01 eV (under 1%). Faces of nearly the same energy can have very different barriers, and the search can miss a lower one. Between HfO₂, Hf₀.₅Zr₀.₅O₂ and ZrO₂ on one electrode, beyond the usual shift between those films, 30% of the barriers differed by over 0.25 eV (14% of their mean), and the worst by 2.5 eV, which can reverse the change on switching. So such a difference may come from the face that was found, and not from the film or electrode."], "members": [{"member": "Pt(111)", "note": "Its cell has 45 Å², with an electrode strained by up to 3%. The film is reconstructed at both faces, which can move a barrier by several tenths of an eV. It has doubts on a distorted electrode, the k-mesh and spin.", "r²SCAN+rVV10": 2.21, "PBEsol": 1.96, "LDA": 1.92, "RPBE": 2.02, "TASK": 2.65}, {"member": "Ru(0001)", "note": "Its cell has 45 Å², with an electrode strained by up to 3%. The film is reconstructed at both faces, which can move a barrier by several tenths of an eV. It has doubts on spin.", "r²SCAN+rVV10": 1.76, "PBEsol": 1.51, "LDA": 1.47, "RPBE": 1.57, "TASK": 2.2}], "agreement": {"margin": 0.05, "all methods": {"on_each_member's_sign": {"agree": 2, "disagree": 0}, "on_each_pair's_order": {"agree": 1, "disagree": 0}}, "PBEsol against r²SCAN+rVV10": {"on_each_member's_sign": {"agree": 2, "disagree": 0}, "on_each_pair's_order": {"agree": 1, "disagree": 0}, "mean_difference": -0.25, "mean_absolute_difference_as_percent_of_the_mean_size": 12.6, "mean_absolute_difference_in_changes_between_members_as_percent_of_their_mean_size": 0.0}, "LDA against r²SCAN+rVV10": {"on_each_member's_sign": {"agree": 2, "disagree": 0}, "on_each_pair's_order": {"agree": 1, "disagree": 0}, "mean_difference": -0.29, "mean_absolute_difference_as_percent_of_the_mean_size": 14.6, "mean_absolute_difference_in_changes_between_members_as_percent_of_their_mean_size": 0.0}, "RPBE against r²SCAN+rVV10": {"on_each_member's_sign": {"agree": 2, "disagree": 0}, "on_each_pair's_order": {"agree": 1, "disagree": 0}, "mean_difference": -0.19, "mean_absolute_difference_as_percent_of_the_mean_size": 9.6, "mean_absolute_difference_in_changes_between_members_as_percent_of_their_mean_size": 0.0}, "TASK against r²SCAN+rVV10": {"on_each_member's_sign": {"agree": 2, "disagree": 0}, "on_each_pair's_order": {"agree": 1, "disagree": 0}, "mean_difference": 0.44, "mean_absolute_difference_as_percent_of_the_mean_size": 22.2, "mean_absolute_difference_in_changes_between_members_as_percent_of_their_mean_size": 0.0}}}, {"quantity": "the upward polarisation in the film's middle, as a share of the bulk's at the same strain, after relaxing from the upward state", "methods_and_checks": ["Each is a shorted, periodic stack at 0 K, relaxed in r²SCAN+rVV10 in VASP from one domain, with interfaces that the learned potential PET-MAD proposed. The other methods are single points on that structure. The electrodes are strained onto the film, by amounts and in cells that can differ between members. An alloy is one ordered arrangement. A stack with an electrode of pure Fe, Co or Ni has collinear spin, and any other has no spin, even if it's magnetic. The barriers' changes on switching also miss our mark. Eight are a mean of 0.7 eV (130%) from measured ones, which is worse than guessing no change. SrRuO₃'s screening length on BaTiO₃ is 2.1 and 3.4 times two measured ones. An electrode twice as thick moved two stacks' changes by 0.05 eV (14 and 10%). Faces of nearly the same energy can have very different barriers, and the search can miss a lower one. Between HfO₂, Hf₀.₅Zr₀.₅O₂ and ZrO₂ on one electrode, beyond the usual shift between those films, 30% of the barriers differed by over 0.25 eV (14% of their mean), and the worst by 2.5 eV, which can reverse the change on switching. So such a difference may come from the face that was found, and not from the film or electrode."], "members": [{"member": "Pt(111)", "note": "Its cell has 45 Å², with an electrode strained by up to 3%. The film is reconstructed at both faces, which can move a barrier by several tenths of an eV. It has doubts on a distorted electrode, the k-mesh and spin.", "r²SCAN+rVV10": 0.74}, {"member": "Ru(0001)", "note": "Its cell has 45 Å², with an electrode strained by up to 3%. The film is reconstructed at both faces, which can move a barrier by several tenths of an eV. It has doubts on spin.", "r²SCAN+rVV10": 0.82}]}, {"quantity": "the downward polarisation in the film's middle, as a share of the bulk's at the same strain, after relaxing from the downward state", "methods_and_checks": ["Each is a shorted, periodic stack at 0 K, relaxed in r²SCAN+rVV10 in VASP from one domain, with interfaces that the learned potential PET-MAD proposed. The other methods are single points on that structure. The electrodes are strained onto the film, by amounts and in cells that can differ between members. An alloy is one ordered arrangement. A stack with an electrode of pure Fe, Co or Ni has collinear spin, and any other has no spin, even if it's magnetic. The barriers' changes on switching also miss our mark. Eight are a mean of 0.7 eV (130%) from measured ones, which is worse than guessing no change. SrRuO₃'s screening length on BaTiO₃ is 2.1 and 3.4 times two measured ones. An electrode twice as thick moved two stacks' changes by 0.05 eV (14 and 10%). Faces of nearly the same energy can have very different barriers, and the search can miss a lower one. Between HfO₂, Hf₀.₅Zr₀.₅O₂ and ZrO₂ on one electrode, beyond the usual shift between those films, 30% of the barriers differed by over 0.25 eV (14% of their mean), and the worst by 2.5 eV, which can reverse the change on switching. So such a difference may come from the face that was found, and not from the film or electrode."], "members": [{"member": "Pt(111)", "note": "Its cell has 45 Å², with an electrode strained by up to 3%. The film is reconstructed at both faces, which can move a barrier by several tenths of an eV. It has doubts on a distorted electrode, the k-mesh and spin.", "r²SCAN+rVV10": 1.01}, {"member": "Ru(0001)", "note": "Its cell has 45 Å², with an electrode strained by up to 3%. The film is reconstructed at both faces, which can move a barrier by several tenths of an eV. It has doubts on spin.", "r²SCAN+rVV10": 1.09}]}, {"quantity": "the top electrode's electron barrier with the polarisation pointing away from it, less that with it pointing towards it, in eV", "methods_and_checks": ["Each is a shorted, periodic stack at 0 K, relaxed in r²SCAN+rVV10 in VASP from one domain, with interfaces that the learned potential PET-MAD proposed. The other methods are single points on that structure. The electrodes are strained onto the film, by amounts and in cells that can differ between members. An alloy is one ordered arrangement. A stack with an electrode of pure Fe, Co or Ni has collinear spin, and any other has no spin, even if it's magnetic. A barrier is the distance from the Fermi level to the film's band edge, extrapolated to its outermost cations along the straight line of the electrostatic potential at its middle's atoms, whose slope is the field. In a polar (001) fluorite that line is fitted with a tail from each face, which falls to 31% a plane, so its field is the one that the middle would have without the faces' distortions. A cubic electrode on a perovskite starts from one registry in both polarities, and otherwise each polarity has its own lowest interfaces. A change in their bonding can outweigh the imperfect screening, and reverse the sign. The barriers' changes on switching also miss our mark. Eight are a mean of 0.7 eV (130%) from measured ones, which is worse than guessing no change. SrRuO₃'s screening length on BaTiO₃ is 2.1 and 3.4 times two measured ones. An electrode twice as thick moved two stacks' changes by 0.05 eV (14 and 10%). Faces of nearly the same energy can have very different barriers, and the search can miss a lower one. Between HfO₂, Hf₀.₅Zr₀.₅O₂ and ZrO₂ on one electrode, beyond the usual shift between those films, 30% of the barriers differed by over 0.25 eV (14% of their mean), and the worst by 2.5 eV, which can reverse the change on switching. So such a difference may come from the face that was found, and not from the film or electrode."], "members": [{"member": "Pt(111)", "note": "Its cell has 45 Å², with an electrode strained by up to 3%. The film is reconstructed at both faces, which can move a barrier by several tenths of an eV. It has doubts on a distorted electrode, the k-mesh and spin."}, {"member": "Ru(0001)", "note": "Its cell has 45 Å², with an electrode strained by up to 3%. The film is reconstructed at both faces, which can move a barrier by several tenths of an eV. It has doubts on spin.", "r²SCAN+rVV10": 0.39, "PBEsol": 0.31, "LDA": 0.3, "RPBE": 0.32, "TASK": 0.47}]}, {"quantity": "the top electrode's effective screening length, in Å", "methods_and_checks": ["Each is a shorted, periodic stack at 0 K, relaxed in r²SCAN+rVV10 in VASP from one domain, with interfaces that the learned potential PET-MAD proposed. The other methods are single points on that structure. The electrodes are strained onto the film, by amounts and in cells that can differ between members. An alloy is one ordered arrangement. A stack with an electrode of pure Fe, Co or Ni has collinear spin, and any other has no spin, even if it's magnetic. A barrier is the distance from the Fermi level to the film's band edge, extrapolated to its outermost cations along the straight line of the electrostatic potential at its middle's atoms, whose slope is the field. In a polar (001) fluorite that line is fitted with a tail from each face, which falls to 31% a plane, so its field is the one that the middle would have without the faces' distortions. The effective screening length is ε₀ times the barrier's change on switching, over the displacement field's. A cubic electrode on a perovskite starts from one registry in both polarities, and otherwise each polarity has its own lowest interfaces. A change in their bonding can outweigh the imperfect screening, and reverse the sign. The barriers' changes on switching also miss our mark. Eight are a mean of 0.7 eV (130%) from measured ones, which is worse than guessing no change. SrRuO₃'s screening length on BaTiO₃ is 2.1 and 3.4 times two measured ones. An electrode twice as thick moved two stacks' changes by 0.05 eV (14 and 10%). Faces of nearly the same energy can have very different barriers, and the search can miss a lower one. Between HfO₂, Hf₀.₅Zr₀.₅O₂ and ZrO₂ on one electrode, beyond the usual shift between those films, 30% of the barriers differed by over 0.25 eV (14% of their mean), and the worst by 2.5 eV, which can reverse the change on switching. So such a difference may come from the face that was found, and not from the film or electrode."], "members": [{"member": "Pt(111)", "note": "Its cell has 45 Å², with an electrode strained by up to 3%. The film is reconstructed at both faces, which can move a barrier by several tenths of an eV. It has doubts on a distorted electrode, the k-mesh and spin."}, {"member": "Ru(0001)", "note": "Its cell has 45 Å², with an electrode strained by up to 3%. The film is reconstructed at both faces, which can move a barrier by several tenths of an eV. It has doubts on spin.", "r²SCAN+rVV10": 0.057}]}, {"quantity": "the built-in voltage, as the top's electron barrier less the bottom's at no displacement field, in V", "methods_and_checks": ["Each is a shorted, periodic stack at 0 K, relaxed in r²SCAN+rVV10 in VASP from one domain, with interfaces that the learned potential PET-MAD proposed. The other methods are single points on that structure. The electrodes are strained onto the film, by amounts and in cells that can differ between members. An alloy is one ordered arrangement. A stack with an electrode of pure Fe, Co or Ni has collinear spin, and any other has no spin, even if it's magnetic. A barrier is the distance from the Fermi level to the film's band edge, extrapolated to its outermost cations along the straight line of the electrostatic potential at its middle's atoms, whose slope is the field. In a polar (001) fluorite that line is fitted with a tail from each face, which falls to 31% a plane, so its field is the one that the middle would have without the faces' distortions. The four built-in voltages that we checked against measurements were a mean of 1.3 V (about 190%) off, and two had the wrong sign. Faces of nearly the same energy can have very different barriers, and the search can miss a lower one. Between HfO₂, Hf₀.₅Zr₀.₅O₂ and ZrO₂ on one electrode, beyond the usual shift between those films, 30% of the barriers differed by over 0.25 eV (14% of their mean), and the worst by 2.5 eV, which can reverse the change on switching. So such a difference may come from the face that was found, and not from the film or electrode."], "members": [{"member": "Pt(111)", "note": "Its cell has 45 Å², with an electrode strained by up to 3%. The film is reconstructed at both faces, which can move a barrier by several tenths of an eV. It has doubts on a distorted electrode, the k-mesh and spin.", "r²SCAN+rVV10": -0.36, "PBEsol": -0.29, "LDA": -0.27, "RPBE": -0.29, "TASK": -0.38}, {"member": "Ru(0001)", "note": "Its cell has 45 Å², with an electrode strained by up to 3%. The film is reconstructed at both faces, which can move a barrier by several tenths of an eV. It has doubts on spin.", "PBEsol": -0.27, "LDA": -0.25, "RPBE": -0.29, "TASK": -0.31}]}, {"quantity": "the energy polarised upwards less downwards, in J/m²", "methods_and_checks": ["Each is a shorted, periodic stack at 0 K, relaxed in r²SCAN+rVV10 in VASP from one domain, with interfaces that the learned potential PET-MAD proposed. The other methods are single points on that structure. The electrodes are strained onto the film, by amounts and in cells that can differ between members. An alloy is one ordered arrangement. A stack with an electrode of pure Fe, Co or Ni has collinear spin, and any other has no spin, even if it's magnetic. These energies have no measured values to be checked against. Faces of nearly the same energy can have very different barriers, and the search can miss a lower one. Between HfO₂, Hf₀.₅Zr₀.₅O₂ and ZrO₂ on one electrode, beyond the usual shift between those films, 30% of the barriers differed by over 0.25 eV (14% of their mean), and the worst by 2.5 eV, which can reverse the change on switching. So such a difference may come from the face that was found, and not from the film or electrode."]}]}